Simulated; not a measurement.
{"formula": "CaSc4Pd5", "space_group": "P4/mmm", "property": "surface energy and work function", "of": {"face": "(1 0 0)", "terminations": ["CaSc4, with 5 Pd at 1.66 Å beneath it as cut", "5 Pd, with CaSc4 at 1.66 Å beneath it as cut"]}, "method": {"name": "r²SCAN on a slab", "program": "dft", "known_error": "In our r²SCAN tests, work functions were 0.2 eV too low on average and up to 0.7 (37 faces of 16 crystals), and five elements' mean surface energies within 21% of measurement; compounds' are untested."}, "notes": ["The surface stress is rough: in our test on one face of a metal, it went from 0.8 to 1.9 N/m with the mesh and the thickness.", "The slab's two sides differ, so its energy and stress are their means, and any pair of numbers is in the order of the terminations.", "The slab is bare and stoichiometric. A learned potential (PET-OMat) chose its cut and starting positions, from which r²SCAN relaxed it, with its middle held. A reconstruction may have been missed, and no other thickness was tried."], "caution": "Some of these results are doubtful; see the notes after them.", "structure": {"cell": {"a": 3.326, "c": 16.846}, "sites": [["Ca", "1a", 0, 0, 0], ["Sc", "2g", 0, 0, 0.2096], ["Sc", "2g", 0, 0, 0.4036], ["Pd", "1d", 0.5, 0.5, 0.5], ["Pd", "2h", 0.5, 0.5, 0.1242], ["Pd", "2h", 0.5, 0.5, 0.3108]], "relaxed_in": "r²SCAN", "starting_structure": "a calculated one from the Alexandria database", "slab": {"atoms": 40, "thickness_A": 13.3, "surface_cell": {"a": 3.33, "b": 16.85, "gamma": 90.0}}}, "values": {"mean_surface_energy_J_per_m2": 1.62, "work_function_eV": [3.42, 4.45], "mean_tensile_surface_stress_averaged_over_directions_N_per_m": 0.6, "outer_atoms_move_out_from_slab_middle_A": [{"Ca": 0.05, "Sc": -0.1}, {"Pd": -0.23}]}, "ground_state": {"method": "r²SCAN", "program": "dft", "energy_above_hull_meV_per_atom": 0, "magnetic_order": "none"}, "notes_on_the_results": {"notes": ["Those differ slightly, which adds to the error of any difference between the runs, and can by itself fail a check.", "The cut breaks 28.6 Sc–Pd (2.76 to 2.90 Å), 8.9 Pd–Pd (3.33 Å), 7.1 Ca–Pd (3.15 Å), 7.1 Sc–Sc (3.33 Å) and 1.8 Ca–Ca (3.33 Å) bonds per nm², for the two new faces together."]}, "run_times": {"this_property": ["The learned potential PET-OMat, first guess at the structure, which DFT may not use (10 atoms): 9 s on 4 vCPUs (AMD EPYC).", "The learned potential PET-OMat, screening and relaxations of candidate slabs, 3 runs (at most 112 atoms): from 28 s (1 face) to 2.9 min (15 faces) on 16 vCPUs, summing to 4.4 min.", "r²SCAN relaxation in a fixed cell, 4 runs (cell with vacuum, 4 steps): from 23 s (20 atoms, 64 k-points) to 4.8 min (80 atoms, 18 k-points) on 16 vCPUs (Intel Xeon), summing to 8.1 min.", "r²SCAN single point (20 atoms, 144 k-points, cell with vacuum): 41 s on 16 vCPUs (Intel Xeon).", "r²SCAN single point, 7 runs: from 29 s (20 atoms, 576 k-points) to 4.3 min (80 atoms, 36 k-points, cell with vacuum) on 16 vCPUs, summing to 12 min.", "Together these used 6.8 vCPU-hours.", "These runs were for 4 cuts of its faces together."]}}